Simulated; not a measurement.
{"formula": "Sr2HfMoO6", "space_group": "P2_1/c", "property": "lattice thermal conductivity", "of": {"temperature_K": 600}, "method": {"name": "the phonons' Boltzmann equation with three-phonon, four-phonon and isotope scattering but none by spins, and wave-like tunnelling between branches, on forces from r²SCAN+U", "program": "The DFT code, phono3py 4.13 and FourPhonon 1.3, with our own scripts for the force constants", "known_error": "Our test against measurement left out runs that failed such a check."}, "notes": ["The crystal is taken as perfectly ordered, and any mixing of its elements on one kind of site, as in a solid solution, would usually lower the conductivity, and greatly if their masses differ widely.", "An element's sites are numbered in the order in which the structure lists them.", "Wavevectors q are in the reciprocal axes of the conventional cell.", "The values leave out spin–orbit coupling.", "The remaining notes are on the crystal's structure and ground state.", "The gap in r²SCAN+U may be too narrow, but a U on Mo or W can also open a gap in a crystal that is really a metal.", "r²SCAN+U can choose the wrong magnetic order, or give one to a crystal that really has none."], "caution": "Some of these results are doubtful; see the notes after them.", "values": {"conductivity_W_per_m_K": null}, "structure": {"cell": {"a": 5.757, "b": 5.746, "c": 9.866, "beta": 125.54}, "sites": [["Sr", "4e", 0.2436, 0.0219, 0.7497], ["Hf", "2a", 0, 0, 0], ["Mo", "2d", 0.5, 0, 0.5], ["O", "4e", 0.1853, 0.2256, 0.4643], ["O", "4e", 0.247, 0.7288, 0.4671], ["O", "4e", 0.3182, 0.0103, 0.2542]], "relaxed_in": "r²SCAN+U (U = 2.7 eV on Mo)", "starting_structure": "a calculated one from the Alexandria database"}, "ground_state": {"method": "r²SCAN+U", "program": "dft", "energy_above_hull_meV_per_atom": 7, "magnetic_order": "antiferromagnetic"}, "notes_on_the_results": {"notes": ["Those differ slightly, which adds to the error of any difference between the runs, and can by itself fail a check.", "The conductivity isn't settled, since the fitted force constants miss the cubic forces by 46.3%, where the limit is 25%. That is a failure of the fit, which in a magnet or a metal can come of the electrons changing their state as the atoms move.", "The solution itself came to 2.68 W/(m K), as a mean over directions. That and the figures below may be far off, and count as no values. The force constants were fitted to the forces in 36 randomly displaced supercells, with Born charges found by perturbation theory with PBEsol+U, on the crystal as relaxed in that, with a U of 4.38 eV on Mo.", "By direction, the solution came to 2.67 W/(m K) along a, 2.54 along b and 2.84 along c.", "The forces are those of the antiferromagnetic state that was calculated, at 0 K. Its spins or orbitals then have less symmetry than the crystal, so the fit averages the force constants over their domains, and misses the harmonic forces by 1.5%. Heat that the spins carry is left out, and so is their scattering of phonons. That scattering would lower the lattice's part, above all where the spins are disordered. In our test at 300 K, MnF₂, MnO and MnTe, and NiO and Fe₂O₃ with a U, came out at 0.7 to 1.4 times their measured conductivities, but Cr₂O₃ at 3.4 times.", "The heat capacity is 2.94 MJ/(m³ K). In displacements as large as classical thermal motion's, the cubic forces are 23% of the harmonic ones. The strongest bonds set that figure, which says little of a loosely held atom. Over all the modes, most of which carry little heat, the phonons' widths are on average 4.9% of their frequencies. Four-phonon collisions make 13% of the scattering of those that carry the heat.", "Half of the heat is carried by phonons below 66 cm⁻¹, and nine tenths below 218, in a spectrum that reaches 813 and whose widest gap runs from 444 to 496. Half is carried by free paths of over 13 nm, in modes that hold 0.57% of the heat capacity. Half is carried by phonons that are faster than 2.9 km/s, and half by those that live longer than 4.3 ps. These medians follow whichever modes still carry the heat, so more scattering can raise them.", "By frequency, in steps of 50 cm⁻¹ from zero, the shares of the heat are 30, 39, 12, 8, 3, 2 and 2%, with 4% above 350. By branch, counted from the lowest at each wavevector, the first 6 carry 22, 20, 22, 1, 2 and 2%, and the other 54 together 31%.", "These are the 8 modes with the largest shares of the heat on this mesh of 315 wavevectors, each with its number of equivalent wavevectors, its frequency, speed and lifetime, and their joint share: branch 3 at q = (0, 1/9, 0), ×2, 40 cm⁻¹, 6.0 km/s, 14 ps, 3.7%; branch 3 at q = (0, 0, 1/5), ×2, 57 cm⁻¹, 6.4 km/s, 9.0 ps, 3.6%; branch 3 at q = (0, 1/9, 1/5), ×4, 66 cm⁻¹, 5.9 km/s, 6.3 ps, 3.5%; branch 3 at q = (1/7, 0, −1/5), ×2, 51 cm⁻¹, 5.7 km/s, 9.0 ps, 3.0%; branch 2 at q = (0, 0, 1/5), ×2, 30 cm⁻¹, 3.4 km/s, 25 ps, 2.9%; branch 3 at q = (1/7, 0, 0), ×2, 61 cm⁻¹, 5.6 km/s, 7.8 ps, 2.4%; branch 1 at q = (1/7, 1/9, −1/5), ×4, 32 cm⁻¹, 3.0 km/s, 16 ps, 2.3%; branch 3 at q = (1/7, 1/9, −1/5), ×4, 67 cm⁻¹, 5.7 km/s, 4.2 ps, 2.2%. The modes nearest Γ also stand for the longer waves that the mesh misses, so their shares, and those of the lowest frequencies, depend on the mesh.", "It would be 11% higher without four-phonon scattering, the same with one isotope of each element, and the same by relaxation times, which treat every collision as resisting the flow. Tunnelling between modes gives 26% of it, or 0.70 W/(m K), which is left out of the shares of the heat above. Our own correction for the longest sound waves, which phono3py's mesh samples poorly, gives 12% of the conductivity. In grains of 100 nm, whose walls scatter every phonon, it is 2.29 W/(m K), or 85% as much. That includes 0.70 W/(m K) of tunnelling, which was calculated again with the walls' scattering added to the modes' widths. Of the heat in those grains, tunnelling aside, half is carried below 73 cm⁻¹ and nine tenths below 249, and the lowest three branches carry 56%. With tunnelling, the conductivity within such a grain is 2.32 W/(m K) along a, 2.19 along b and 2.38 along c. Tunnelling isn't calculated again for the mean values without four-phonon scattering and with one isotope of each element, but is held at 0.70 W/(m K).", "By the fitted force constants, the lowest optical mode at Γ is 80 cm⁻¹, moving the atoms mostly along b, with 65% of its kinetic energy on Sr and 35% on O (18% on O1 and 16% on O2); and the lowest mode of the waves that double the cell, at q = (0, 0, 1/2), is 56 cm⁻¹, with 43% of its kinetic energy on Sr, 30% on Hf, 15% on O and 13% on Mo. A mode can be low because its atoms are heavy, so these shares needn't show which atom is held most loosely.", "At 600 K its phonons are strongly damped. Heat then also shifts their frequencies, which is left out, and can change the value by a third or more.", "A separate calculation of its harmonic spectrum, by frozen waves, found no imaginary mode at its own wavevectors."]}, "run_times": {"this_property": ["Drawing of randomly displaced supercells: 2 s on 4 vCPUs (AMD EPYC).", "r²SCAN+U single point, 37 runs (spin-polarised): from 85 s (120 atoms, 4 k-points) to 33 min (160 atoms, 4 k-points) on 16 vCPUs (Intel Xeon), summing to 6.4 h.", "r²SCAN+U single point, with its SCF unconverged, 2 runs (spin-polarised): 11 min (120 atoms, 4 k-points) and 58 min (200 atoms, 2 k-points) on 16 vCPUs (Intel Xeon).", "r²SCAN+U single point, with its SCF unconverged (200 atoms, 4 k-points, spin-polarised): 39 min on 32 vCPUs (Intel Xeon).", "r²SCAN+U single point, 3 runs (spin-polarised): from 39 min (120 atoms, 4 k-points) to 3.5 h (200 atoms, 4 k-points) on 32 vCPUs (AMD EPYC), summing to 5.4 h.", "PBEsol+U single point, 3 runs (40 atoms, spin-polarised): from 22 s (16 k-points) to 56 s (90 k-points) on 16 vCPUs (Intel Xeon), summing to 1.8 min.", "PBEsol+U search for the lowest filling of the orbitals (40 atoms, 4 k-points, spin-polarised, light settings): 1.9 min on 4 vCPUs (AMD EPYC).", "PBEsol+U relaxation (40 atoms, 16 k-points, spin-polarised, 10 steps): 45 s on 16 vCPUs (Intel Xeon).", "PBEsol+U single point with band energies, 2 runs (40 atoms, 90 k-points, spin-polarised): 82 s (bands at 36 k-points) and 2.2 min (bands at 79 k-points) on 16 vCPUs (Intel Xeon).", "PBEsol+U DFPT permittivity and Born charges with their ground state (40 atoms, 48 k-points, further k-points of its own for the field's response, spin-polarised): 8.7 min on 16 vCPUs (Intel Xeon).", "phono3py and FourPhonon, phonon Boltzmann transport with three-phonon scattering and randomly sampled four-phonon processes, after a fit of force constants to given forces (20 atoms, 315 three-phonon q-points): 5.0 min on 16 vCPUs (Intel Xeon).", "Together these used 319 vCPU-hours."]}}